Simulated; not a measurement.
{"formula": "Sc3Ru2Pd", "space_group": "P4/mmm", "property": "optical response and colour of a metal", "method": {"name": "r²SCAN", "program": "dft", "known_error": "In our tests on 21 metals, its reflectance near 633 nm missed the measured one by 4 percentage points in the median, but by 19 to 28 in copper, TiN and AuAl₂, and in an earlier test by 38 in VN."}, "notes": ["The spectrum is that of independent particles, without local fields or spin–orbit coupling. The free electrons' damping isn't calculated, but taken as 0.1 eV. The transitions between bands are smeared by 0.1 eV, and their lifetimes, which would smooth peaks and dips, are left out.", "A reflectance is a flat surface's at normal incidence, and the colour is that of its mirror reflection in daylight. They and ε are means over polarisations. The film is free-standing and has that mean ε, and the sunlight is AM1.5G. The sphere is far smaller than the wavelength, and a value for a range is a mean over photon energy. The dip is the lowest clear local minimum from 390 to 750 nm, and its place is only rough.", "The lowest plasmon is taken as the first energy at which ε₁ rises through zero with an ε₂ under 2, or under 5 if that zero is sharp. The strongest peak of energy loss can lie far higher. Over 8 eV ε₁ often grazes zero, so the plasmon can be many eV wide, and another zero could have counted. Its energy hasn't been tested against measurement."], "structure": {"cell": {"a": 3.232, "c": 9.615}, "sites": [["Sc", "1a", 0, 0, 0], ["Sc", "2g", 0, 0, 0.3225], ["Ru", "2h", 0.5, 0.5, 0.1686], ["Pd", "1d", 0.5, 0.5, 0.5]], "relaxed_in": "r²SCAN", "starting_structure": "a calculated one from the Open Quantum Materials Database"}, "values": {"unscreened_plasma_energy_of_free_electrons_eV": 4.79, "least_unscreened_plasma_energy_over_polarisations_eV": 4.65, "polarisation_of_plasmon_and_onset": "none, as they are those of the mean ε", "lowest_plasmon_eV": 10.79, "interband_onset_eV": null, "reflectance_percent": {"450 nm": 41, "550 nm": 41, "633 nm": 52, "650 nm": 53}, "permittivity_at_633_nm": {"ε1": -1.4, "ε2": 13}, "dip_in_reflectance": {"wavelength_nm": 510, "reflectance_percent": 40}, "interband_ε2": {"0.5 eV": 76, "0.75 eV": 34, "1 eV": 27, "1.25 eV": 23, "1.5 eV": 19, "2 eV": 13, "3 eV": 13, "5 eV": 12}, "plasmonic_quality_−ε1/ε2_at_633_nm": 0.1, "colour_CIELAB": {"L*": 72, "a*": 8, "b*": 3, "C*": 8}, "sunlight_absorbed_by_an_opaque_piece_percent": 42, "daylight_through_a_10_nm_film_percent": 35, "width_of_hyperbolic_range_eV": 0.0, "absorption_of_a_small_sphere_in_water_um2_per_um3": {"400 to 700 nm": 17, "700 to 1350 nm": 6.3}, "mean_interband_ε2_from_800_to_2500_nm": 31}, "ground_state": {"method": "r²SCAN", "program": "dft", "energy_above_hull_meV_per_atom": 0, "magnetic_order": "none"}, "notes_on_the_results": {"notes": ["The DFT code found the electrons' ground state again for the spectrum, with its own PAW datasets, at the structure that an earlier build had relaxed. The spectrum's ε₁ includes, at each photon energy, the part from the empty bands above those that are summed, and from the atoms' cores where their datasets allow that.", "The free electrons' plasma energy is 4.79 eV (4.7 across c and 5.1 along c). The mean ε₁ first rises through zero at 2.14 eV, but with an ε₂ of 12 that is too damped to count as a plasmon. The lowest zero that is sharp, or has little loss, is the plasmon at 10.79 eV.", "Up to 8 eV, the mean ε₂ of the transitions between bands has a local peak of 18 at 4.2 eV. It is already over 1 at 0.3 eV, the lowest energy that is looked at, so no onset is given. A clear window, in which it stays under 1 just above the plasmon, is looked for only where the plasmon lies under 5 eV.", "At 633 nm, by axis, ε is 0.78 + 16i across c and −5.7 + 8.1i along c. Depending on the polarisation, it reflects 49% across c and 58% along c, a contrast of 9 points.", "Between 0.5 and 5 eV, a small sphere of it in water absorbs with its most prominent peak at 2.16 eV, where its cross-section for each volume is 20 μm² per μm³ and ε is −1.4 + 6.6i for the polarisation that absorbs most. By 5 eV that cross-section has risen further, to 43. The sphere's plasmon needs ε₁ near −3.5 and a small ε₂.", "From 1.80 eV to 2.22 eV, ε₁ is negative for one polarisation and positive for another, and that is the widest of several such stretches. But to count as hyperbolic it has to be larger in size than ε₂ in both, and no such range is 0.05 eV wide. Within that stretch it comes nearest at 2.19 eV, where ε is 1.2 + 14i across c and −0.75 + 6.5i along c.", "ε₁ only grazes zero at the plasmon of 10.79 eV, so a small change in ε₁ would remove that crossing. At energies just above the plasmon it stays under 0.05, and it turns negative again at 10.94 eV. Its widest positive stretch after that is from 11.31 eV to the spectrum's end, at 24.00 eV."]}, "run_times": {"this_property": ["r²SCAN single point with independent-particle optics (6 atoms, 588 k-points, 61 empty bands, k·p interpolation between 147 of the k-points): 63 s on 16 vCPUs (Intel Xeon)."]}}